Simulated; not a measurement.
{"formula": "HfTiO4", "space_group": "P-1", "property": "core-level shift in X-ray photoemission", "of": {"line": "O 1s", "reference": "IrO₂, in space group 136"}, "method": {"name": "r²SCAN without spin–orbit coupling, with a core electron taken out of one atom in a supercell of 72 atoms, and the valence electrons relaxed (ΔSCF). Our own script subtracts the reference crystal's result", "program": "VASP 6.6.1, with our DFT code and pydefect 0.10.1 for a charged supercell's images", "known_error": "In our tests on 16 lines of oxides with a gap, 11 shifts were 0.4 to 1.5 eV above the measured ones, by 1.1 on average, and the others, which were Ti's and those of the narrow-gap Bi₂O₂Se, were up to 0.8 below them."}, "notes": ["The hole leaves the supercell charged. The screening part includes a correction of +0.42 eV for its periodic images, with the electrons' permittivity of 5.0 to 5.6 that our DFT code gives in r²SCAN.", "Counted from the valence band's top, as the known error's measurements of such crystals are too, a shift tells as much of that top as of the atom's charge. Counted from the Fermi level, as most spectra are, the line would lie higher by up to that top's real distance from the conduction band. The top is r²SCAN's, whose error differs between kinds of state, so a small shift between two crystals with unlike tops may be the functional's.", "The sites of O are numbered as the structure lists them, and a value without a site is the mean over its atoms.", "A positive shift is a higher binding energy than the reference's. The initial-state part is from the level's depth in the ground state, and the screening part is positive where the hole is screened less well than in the reference. Satellites, vibrations and surfaces are left out.", "The level's depth is from the crystal's own cell, and the screening part from two runs of the supercell with the same settings, with the hole and without. There the hole's atom is a species of its own, and the others may have softer PAW files.", "The reference was calculated at its measured structure.", "The remaining notes are on the crystal's structure and ground state.", "In a wide-gap oxide of Ti, V, Nb, Ta, Mo or W, the gap in r²SCAN is typically 0 to 15% below the measured edge of absorption, by our tests."], "values": {"binding_energy_from_the_valence_band_top_eV": 527.74, "binding_energy_shift_eV": -2.26, "initial_state_part_eV": -3.62, "screening_part_eV": 1.35, "binding_energy_from_the_valence_band_top_by_site_eV": {"O1": 527.72, "O2": 527.74, "O3": 527.83, "O4": 527.67}, "binding_energy_shift_by_site_eV": {"O1": -2.28, "O2": -2.26, "O3": -2.17, "O4": -2.33}, "initial_state_part_by_site_eV": {"O1": -3.62, "O2": -3.66, "O3": -3.54, "O4": -3.64}, "screening_part_by_site_eV": {"O1": 1.34, "O2": 1.4, "O3": 1.37, "O4": 1.31}, "counted_from": "the valence band's top", "reference_counted_from": "the Fermi level"}, "structure": {"cell": {"a": 4.88, "b": 5.021, "c": 5.354, "alpha": 94.65, "beta": 92.22, "gamma": 94.22}, "sites": [["Hf", "2i", 0.0248, 0.2801, 0.2184], ["Ti", "2i", 0.473, 0.2427, 0.6911], ["O", "2i", 0.218, 0.0831, 0.8826], ["O", "2i", 0.2474, 0.5915, 0.0779], ["O", "2i", 0.2557, 0.524, 0.5628], ["O", "2i", 0.291, 0.0434, 0.3849]], "relaxed_in": "r²SCAN", "starting_structure": "an ordered model of a disordered alloy, made by putting other elements into a structure from the Materials Project or the Crystallography Open Database and relaxing it with the learned potential PET-OMat"}, "ground_state": {"method": "r²SCAN", "program": "our DFT code", "energy_above_hull_meV_per_atom": 16, "magnetic_order": "none"}, "run_times": {"this_property": ["Our DFT code, r²SCAN DFPT permittivity and Born charges with their ground state (12 atoms, 80 k-points, further k-points of its own for the field's response): 7 s on 16 vCPUs (AMD EPYC).", "pydefect, image-charge correction: 2 s on 4 vCPUs (AMD EPYC).", "Its runs, timed or not, include those on its reference."]}}